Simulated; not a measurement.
{"formula": "Ti2Ni2Rh", "space_group": "P4/mbm", "property": "orbital make-up of the electronic states", "method": {"name": "r²SCAN, with Löwdin's projections of the states", "program": "our DFT code", "known_error": "In our tests on 61 crystals, our DFT code and VASP agreed within 0.05 eV on a centre and 1 point on a share nine times in ten, but another choice of orbitals often changes a share by 10 to 60% of itself, and typically moves a centre by 0.1 eV, or by 0.3 for an early metal's d and 0.7 for a metal's p."}, "notes": ["Our DFT code projects the states on free atoms' orbitals, made orthogonal by Löwdin's method, and our own script averages over energy, so counts and shares are approximate.", "A shell's centre is the mean energy of the middle 80% of its filled states, over all its element's atoms, and its marks are the means around their 10% and 90% points. Its count includes its share of the bonds, so a formally empty shell has one too.", "Energies are from the Fermi level, and states are counted down to −12 eV, or −17 for Ti 3d. A shell may have gaps between its marks, so its centre is a mean and needn't be a level. Weight in a distant band can pull a mark far out, and the centre too.", "Densities of states are of both spins, and are converged to about 5%, except beside narrow peaks and in dips. Those at the Fermi level are averaged over about 0.1 eV, so beside a steep edge they take in its tail.", "The rest of the states lies in shells that aren't named, such as most elements' outer s, or in no orbital, as between the atoms. Most metals' empty p shells aren't projected on, so their neighbours' counts and shares take in part of that weight."], "values": {"filled_shells": {"Ti 3d": {"electrons_per_atom": 2.9, "centre_eV": -2.24, "lower_mark_eV": -4.2, "upper_mark_eV": -0.2}, "Ni 3d": {"electrons_per_atom": 8.8, "centre_eV": -2.47, "lower_mark_eV": -3.8, "upper_mark_eV": -1.1}, "Rh 4d": {"electrons_per_atom": 8.4, "centre_eV": -2.41, "lower_mark_eV": -4.1, "upper_mark_eV": -0.8}}, "states_at_the_fermi_level_per_eV_per_atom": 0.96, "mean_states_per_eV_per_atom_in_ranges_from_the_fermi_level": {"−1.5 to 0 eV": 1.14, "−0.3 to 0 eV": 0.93, "0 to 0.3 eV": 0.7, "0 to 1.5 eV": 0.85}, "shares_at_the_fermi_level_percent": {"Ti 3d": 56, "Ni 3d": 16, "Rh 4d": 10, "the rest": 18}, "states_at_the_fermi_level_per_eV_per_atom_of_its_element": {"Ti 3d": 1.36, "Ni 3d": 0.39, "Rh 4d": 0.46}}, "structure": {"cell": {"a": 6.726, "c": 2.931}, "sites": [["Ti", "4g", 0.1767, 0.6767, 0], ["Ni", "4h", 0.3751, 0.8751, 0.5], ["Rh", "2b", 0, 0, 0.5]], "relaxed_in": "r²SCAN", "starting_structure": "a calculated one from the Alexandria database"}, "ground_state": {"method": "r²SCAN", "program": "our DFT code", "energy_above_hull_meV_per_atom": 95, "magnetic_order": "none"}, "notes_on_the_results": {"notes": ["Within 1.5 eV of the Fermi level the density of states, per eV and atom and averaged over about 0.1 eV, is highest (1.79) at +1.05 eV. Within 1.5 eV of the Fermi level it is lowest (0.33) at +0.55 eV."]}, "run_times": {"this_property": ["Our DFT code, r²SCAN single point with density of states (10 atoms, 432 k-points, 2,200-point k-mesh for the density of states): 28 s on 16 vCPUs (Intel Xeon)."]}}